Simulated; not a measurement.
{"formula": "Ca2Pt3AgSn4", "space_group": "P-4m2", "property": "plasma frequency and Fermi velocity", "method": {"name": "r²SCAN", "program": "Our DFT code and BoltzTraP2 26.3.1", "known_error": "In our tests on 28 metals, its plasma frequencies missed the measured ones by 13% in the median and were mostly too high, most of all in the magnets Fe and FeSn, at 1.7 and 2.6 times the measured."}, "notes": ["BoltzTraP2 interpolated the bands from 228 irreducible k-points. The sums over the Fermi surface are at 300 K, without spin–orbit coupling. The plasma frequency is Drude's, unscreened. All electrons are taken to have one mean free path λ, which isn't calculated. Correlations that make electrons heavier are left out."], "values": {"plasma_frequency_eV": 4.69, "rms_fermi_velocity_1e5_m_per_s": 6.8, "resistivity_times_mean_free_path_1e-16_ohm_m2": 15.7, "lowest_plasma_frequency_eV": 3.02, "highest_plasma_frequency_eV": 5.33, "resistivity_times_mean_free_path_along_best_axis_1e-16_ohm_m2": 12.1, "resistivity_times_mean_free_path_along_worst_axis_1e-16_ohm_m2": 39.6}, "structure": {"cell": {"a": 4.568, "c": 10.883}, "sites": [["Ca", "2g", 0, 0.5, 0.2453], ["Pt", "1a", 0, 0, 0], ["Pt", "2g", 0, 0.5, 0.6275], ["Ag", "1b", 0.5, 0.5, 0], ["Sn", "1c", 0.5, 0.5, 0.5], ["Sn", "1d", 0, 0, 0.5], ["Sn", "2g", 0, 0.5, 0.8667]], "relaxed_in": "r²SCAN", "starting_structure": "a calculated one from the Alexandria database"}, "ground_state": {"method": "r²SCAN", "program": "our DFT code", "energy_above_hull_meV_per_atom": 67, "magnetic_order": "none"}, "repeats": [{"of": "a sum over the Fermi surface", "report": ["Fermi surface at 300 K, on the structure that our DFT code relaxed, by BoltzTraP2 on VASP's bands in r²SCAN without spin–orbit coupling.", "The plasma frequency is 5.33 eV in the ab plane and 3.02 along c, with a root mean square of 4.69. The root-mean-square velocity is 6.81 × 10⁵ m/s. On its own k-mesh and at 300 K, this sum has 0.41 states per eV and atom at the Fermi level.", "With one mean free path for all electrons, the resistivity times that path is 12.1 × 10⁻¹⁶ Ω m² in the ab plane and 39.6 along c, with a harmonic mean of 15.7.", "Each run chooses its own uniform k-mesh, which here has 2,352 points, so part of any difference from another run may be the mesh's."], "run_times": {"this_calculation": ["BoltzTraP2, band interpolation and Boltzmann transport, 3 runs (10 atoms, 7 bands): from 4 s (40 irreducible k-points) to 10 s (228 irreducible k-points) on 4 vCPUs, summing to 20 s."]}}], "notes_on_the_results": {"notes": ["The plasma frequency is 5.33 eV in the ab plane and 3.02 along c, with a root mean square of 4.69. On their own k-mesh, these sums have 0.41 states per eV and atom at the Fermi level.", "The resistivity times λ is 12.1 × 10⁻¹⁶ Ω m² in the ab plane and 39.6 along c, with a harmonic mean of 15.7."]}, "run_times": {"this_property": ["Our DFT code, r²SCAN single point with band energies (10 atoms, 196 k-points, bands at 40 k-points): 26 s on 4 vCPUs (AMD EPYC).", "Our DFT code, r²SCAN single point with band energies, 4 runs (10 atoms, 196 k-points): from 17 s (bands at 105 k-points) to 47 s (bands at 320 k-points) on 16 vCPUs (AMD EPYC), summing to 2.2 min.", "BoltzTraP2, band interpolation and Boltzmann transport, 3 runs (10 atoms, 7 bands): from 4 s (40 irreducible k-points) to 7 s (228 irreducible k-points) on 4 vCPUs (Intel Xeon), summing to 17 s.", "Together these used 38 vCPU-minutes."]}}